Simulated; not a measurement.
{"formula": "BaAuSe3", "space_group": "P2_1/m", "property": "relaxed structure and formation energy", "method": {"name": "r²SCAN+rVV10", "program": "dft"}, "notes": ["A learned potential took the relaxation's first steps, and DFT finished it. No distortion of lower symmetry was looked for, except any that an order of spins or orbitals brings, so the crystal may be unstable against one.", "The values with spin–orbit coupling rest on a further run, with no atom moved. All the others leave it out.", "The hull is built from a list of measured and predicted phases of these elements, in the same method. Most of those were relaxed by a learned potential and then loosely by DFT, which in a few left the potential's cell as it was.", "In our tests the cohesive energies of 22 transition metals missed by 0.4 eV per atom on average, and a compound carries its elements' errors in proportion.", "The states at the Fermi level are averaged over about 0.1 eV.", "A label such as Se1 counts that element's sites, in the structure's order.", "The formation energy is relative to bcc Ba, fcc Au and trigonal Se.", "Our list of phases has no other structure of this formula, so none was compared."], "caution": "Some of these results are doubtful; see the notes after them.", "values": {"formation_energy_eV_per_atom": -0.909, "energy_above_hull_meV_per_atom": 112, "cohesive_energy_eV_per_atom": 3.74, "band_gap_eV": 0.0, "states_at_fermi_level_per_eV_per_atom": 0.11, "unenhanced_sommerfeld_coefficient_mJ_per_K2_per_mol_of_atoms": 0.25, "density_g_per_cm3": 6.22, "volume_Å3_per_atom": 30.5, "magnetic_order": "none", "formation_energy_with_spin_orbit_eV_per_atom": -0.906, "band_gap_with_spin_orbit_eV": 0.0, "states_at_fermi_level_with_spin_orbit_per_eV_per_atom": 0.11, "dimensions_of_bonding": 3, "is_polar": false, "nearest_neighbours_Å": {"Se–Se": 2.39, "Au–Se": 2.46, "Ba–Se": 3.28}, "neighbours": {"Ba": "7 Se at 3.28 to 3.37 Å", "Au": "5 Se (4 at 2.46 to 2.72 and 1 at 3.37 Å) [AuSe₄ square, uneven bonds, angles 85 to 95°]", "Se1": "1 Se at 2.39 Å, 3 Ba (2 at 3.28 and 1 at 3.37 Å) and 1 Au at 3.37 Å", "Se2": "3 Au (1 at 2.46 and 2 at 2.72 Å) and 2 Ba at 3.29 and 3.33 Å", "Se3": "1 Se at 2.39 Å, 1 Au at 2.47 Å (Se–Se–Au 88°) and 2 Ba at 3.34 Å"}, "shortest_distances_of_other_pairs_Å": {"Au–Au": 3.81}, "lowest_mixture_of_other_formulas": [{"formula": "AuSe", "space_group": "C2/m", "share_of_atoms": 0.4, "formation_energy_eV_per_atom": -0.088, "structure_is_from": "the Materials Project"}, {"formula": "BaSe3", "space_group": "P-42_1m", "share_of_atoms": 0.4, "formation_energy_eV_per_atom": -1.266, "structure_is_from": "the Materials Project"}, {"formula": "BaSe", "space_group": "Fm-3m", "share_of_atoms": 0.2, "formation_energy_eV_per_atom": -2.395, "structure_is_from": "the Materials Project"}], "energy_above_that_mixture_meV_per_atom": 112}, "structure": {"cell": {"a": 5.416, "b": 5.429, "c": 10.54, "beta": 100.2}, "sites": [["Ba", "2e", -0.0036, 0.25, 0.2763], ["Au", "2e", 0.5805, 0.25, 0.887], ["Se", "2e", 0.1975, 0.25, 0.5974], ["Se", "2e", 0.4289, 0.25, 0.0935], ["Se", "2e", 0.644, 0.25, 0.6604]], "relaxed_in": "r²SCAN+rVV10", "before_relaxation": {"source": "a calculated one from the Alexandria database", "space_group": "P2_1/m", "cell": {"a": 5.46, "b": 5.532, "c": 11.025, "beta": 95.33}, "sites": [["Ba", "2e", 0.0255, 0.25, 0.2862], ["Au", "2e", 0.5495, 0.25, 0.885], ["Se", "2e", 0.1723, 0.25, 0.5963], ["Se", "2e", 0.4783, 0.25, 0.1047], ["Se", "2e", 0.6078, 0.25, 0.663]]}}, "notes_on_the_results": {"notes": ["In a separate calculation of its elastic constants at 0 K, a strain lowered the structure's energy, so it came out mechanically unstable. These values are for it undistorted.", "Through its 7 Se, Ba shares edges with 4 Ba and 4 Au, and corners with 2 Ba and 3 Au. Through its 5 Se, Au shares edges with 4 Ba and 2 Au, and corners with 3 Ba and 2 Au (Au–Se–Au 171°).", "No lower state came from starting with parallel spins."], "on_the_method": {"known_error": "On compounds with a large volume per atom in our tests, it missed measured formation enthalpies by 0.06 eV per atom and volumes by 1.7% on average. Its competing phases and elements may have used any of our builds. Put on one zero, their energies agreed within 0.13 meV per atom in nine of ten, but about one magnetic run in fifty ended in another state."}}, "run_times": {"relaxation_and_ground_state": ["The learned potential PET-MAD, first guess at the structure, which DFT may not use (10 atoms): 15 s on 4 vCPUs (AMD EPYC).", "r²SCAN+rVV10 single point, 2 runs (10 atoms): 16 s (120 k-points, light settings) and 18 s (36 k-points, spin-polarised) on 4 vCPUs (AMD EPYC).", "r²SCAN+rVV10 single point, 3 runs (10 atoms): from 8 s (120 k-points, spin-polarised, light settings) to 12 s (320 k-points) on 16 vCPUs (AMD EPYC), summing to 30 s.", "r²SCAN+rVV10 relaxation, 2 runs (10 atoms): 21 s (120 k-points, 9 steps) and 30 s (320 k-points, 6 steps) on 16 vCPUs (AMD EPYC).", "r²SCAN+rVV10 single point with band energies (10 atoms, 144 k-points, bands at 240 k-points): 17 s on 16 vCPUs (AMD EPYC).", "r²SCAN+rVV10 single point with density of states (10 atoms, 72 k-points, 576-point k-mesh for the density of states): 20 s on 16 vCPUs (AMD EPYC).", "r²SCAN+rVV10+SOC single point with density of states (10 atoms, 72 k-points, 576-point k-mesh for the density of states): 51 s on 16 vCPUs (AMD EPYC).", "Together these used 48 vCPU-minutes."]}}